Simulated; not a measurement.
{"formula": "CoBr2", "space_group": "P-3m1", "property": "the elastic constants, and the bulk, shear and Young's moduli", "method": {"name": "small strains, starting from the crystal as relaxed in rVV10", "program": "VASP 6.6.1", "run_in": "rVV10", "as_run": ["VASP strained the relaxed crystal, in rVV10."], "by_quantity": ["bulk modulus: rVV10, Hill's mean"], "in_general": "The cell is strained slightly along each independent direction, its atoms are relaxed, and the elastic constants are read from the stresses, in the ground state's own method and magnetic order. The moduli are Hill's means for a dense polycrystal at 0 K. They say how a perfect crystal gives at first, and nothing of when it yields or breaks. Our DFT code, VASP or ABINIT gives the forces and stresses, and our own scripts fit the constants to them. Outside our DFT code they also relax the atoms, and they correct VASP's stress for its cutoff."}, "notes": ["VASP strained the relaxed crystal, in rVV10."], "structure": {"cell": {"a": 3.779, "c": 5.96}, "sites": [["Co", "1a", 0, 0, 0], ["Br", "2d", "1/3", "2/3", 0.2396]], "relaxed_in": "rVV10", "starting_structure": "a calculated one from the Materials Project"}, "values": {"bulk_modulus_in_GPa": 27, "shear_modulus_in_GPa": 13, "Young's_modulus_in_GPa": 33}, "notes_on_the_results": {"notes": ["Elastic constants in GPa (atoms relaxed under strains of about 1%, x along a and y in the plane of a and b, averaged over magnetic domains): C₁₁ = 66.6, C₁₂ = 27.3, C₁₃ = 12.6, C₃₃ = 30.7, C₄₄ = 7.3, C₁₄ = −2.0.", "A polycrystal, by Hill's mean: bulk modulus 27.2 GPa, shear modulus 12.6 GPa, Young's modulus 32.7 GPa, Poisson's ratio 0.30."]}, "run_times": {"this_calculation": ["The learned potential PET-OMat, finite-difference Hessian to precondition DFT's relaxation, 9 runs (12 atoms): 10 to 12 s each on 4 vCPUs (Intel Xeon), summing to 97 s.", "VASP, rVV10 relaxation in a fixed cell for the elastic constants, 9 runs (12 atoms, 576 k-points, spin-polarised): from 33 min (2 steps) to 4.1 h (5 steps) on 16 vCPUs, summing to 15 h.", "Together these used 245 vCPU-hours."]}}